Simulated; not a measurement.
{"formula": "ScNbSi", "space_group": "P4/nmm", "property": "magnetic ground state among collinear orders", "method": {"name": "r²SCAN", "program": "dft", "known_error": "On metals with no moment on V to Ni or in an f shell in our tests, it told rightly whether a magnet has a net moment or is an antiferromagnet in 4 of 7, gave moments to 7 of 18 that have no magnetic order, and made weak magnets' moments several times too large. Its competing phases and elements may have used any of our builds. Put on one zero, their energies agreed within 0.13 meV per atom in nine of ten, but about one magnetic run in fifty ended in another state."}, "notes": ["The moments are spins alone, and a site's is that within a sphere whose radius is about 0.4 of its atom's shortest bond.", "The polarisation is averaged over about 0.1 eV.", "r²SCAN can give a metal moments that are too large, or that the real one lacks, and can choose the wrong order."], "caution": "Some of these results are doubtful; see the notes after them.", "structure": {"origin_choice": 2, "cell": {"a": 3.892, "c": 7.38}, "sites": [["Sc", "2c", 0.25, 0.25, 0.3548], ["Nb", "2a", 0.75, 0.25, 0], ["Si", "2c", 0.25, 0.25, 0.7427]], "relaxed_in": "r²SCAN", "starting_structure": "a calculated one from the Alexandria database"}, "values": {"magnetic_order": "ferromagnetic", "kind_of_order_is_decided_in_this_method": false, "net_moment_μB_per_formula_unit": 0.59, "magnetisation_T": 0.12, "site_moments_μB": {"Sc": 0.25, "Nb": 0.07}, "spin_polarisation_at_fermi_level_percent": 16, "list_of_orders": [{"order": "parallel spins", "energy_meV_per_magnetic_atom": 0}, {"order": "spins opposed in all of the Sc–Sc pairs at 5.91 Å and none at 6.52 Å", "energy_meV_per_magnetic_atom": 0.8}, {"order": "spins opposed in all of the Sc–Sc pairs at 5.91 Å and half at 6.52 Å (0.2 μB on only half of the Sc)", "energy_meV_per_magnetic_atom": 13.8}, {"order": "no moments", "energy_meV_per_magnetic_atom": 34}]}, "ground_state": {"method": "r²SCAN", "program": "dft", "energy_above_hull_meV_per_atom": 0}, "notes_on_the_results": {"notes": ["By their coarse meshes of k-points, the list's energies can be several meV off.", "The magnetic order is undecided, since the lowest states are too close to rank with confidence. One of them has opposed spins and no net moment, and the values are for another.", "This is the lowest state found from ten collinear starts. The list's distances and energies, per Sc, are from rougher runs with fewer k-points, on the structure relaxed from parallel spins. With the two compared states relaxed and with the full k-points, the best other state lies 3.5 meV per Sc higher."]}}